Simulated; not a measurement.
{"formula": "Ba5Mo2N7", "space_group": "P-1", "property": "band gap under pressure", "method": {"name": "r²SCAN, from cells of slightly less and more volume with the shape and atoms relaxed, at 0 K", "program": "dft", "known_error": "In our tests of r²SCAN on nine mostly stiff crystals without moments, the gap's dE/d ln V was on average 1.0 eV from the measured one and its dE/dP 7 meV per GPa, though a soft crystal's error per GPa can be many times that."}, "caution": "Some of these results are doubtful; see the notes after them.", "structure": {"cell": {"a": 6.769, "b": 9.646, "c": 9.748, "alpha": 65.06, "beta": 82.56, "gamma": 90.28}, "sites": [["Ba", "2i", 0.0997, 0.2116, 0.4171], ["Ba", "2i", 0.2039, 0.4124, 0.6526], ["Ba", "2i", 0.2303, 0.0094, 0.0683], ["Ba", "2i", 0.361, 0.5855, 0.1693], ["Ba", "2i", 0.3867, 0.8399, 0.7361], ["Mo", "2i", 0.0767, 0.3633, 0.0232], ["Mo", "2i", 0.3815, 0.7848, 0.4073], ["N", "2i", 0.0524, 0.557, 0.832], ["N", "2i", 0.0785, 0.7936, 0.9755], ["N", "2i", 0.1649, 0.67, 0.3975], ["N", "2i", 0.272, 0.9429, 0.4496], ["N", "2i", 0.3289, 0.3075, 0.066], ["N", "2i", 0.4515, 0.1403, 0.7818], ["N", "2i", 0.4793, 0.3368, 0.4349]], "relaxed_in": "r²SCAN", "starting_structure": "a guess, made by putting other elements into another crystal's structure, and relaxing or resizing it with learned potentials"}, "values": {"gap_slope_with_pressure_meV_per_GPa": null, "gap_slope_with_log_volume_eV": null, "least_direct_gap_slope_with_log_volume_eV": 0.16, "hydrostatic_bulk_modulus_GPa": 60.4}, "ground_state": {"method": "r²SCAN", "program": "dft", "energy_above_hull_meV_per_atom": 0, "band_gap_eV": 1.08, "magnetic_order": "none"}, "notes_on_the_results": {"notes": ["With 2% less and more volume (steps of 0.02 in ln V), and the shape and atoms relaxed, the pressure changes by +1.30 and −1.12 GPa, which is a bulk modulus of 60.4 GPa. Each 1% of volume changes a by 0.33%, b by 0.34% and c by 0.27%, and the angles too.", "The r²SCAN gap changes by −9 meV when squeezed and by −18 meV when stretched. Those make no single slope, as the top of the valence bands moves to another k-point when squeezed. The squeezed side alone gives a dE/d ln V of 0.47 eV and the stretched side −0.91, and neither counts as a result.", "The least direct gap changes by 0 meV when squeezed and by +6 meV when stretched, so its dE/d ln V is 0.16 eV and its dE/dP is −2.7 meV per GPa. The two sides differ, so that slope is rough.", "A slope of under 1 eV in the volume is within the method's error, so even its sign is unsure.", "The remaining notes are on the crystal's structure and ground state.", "At its size, the gap in r²SCAN is typically 20 to 40% too narrow, by our tests, and can be under half the real one."]}, "run_times": {"this_property": ["r²SCAN relaxation in a fixed cell, 9 runs (28 atoms, 80 k-points): from 41 s (4 steps) to 83 s (6 steps) on 16 vCPUs (AMD EPYC), summing to 9.7 min.", "r²SCAN single point with band energies, 3 runs (28 atoms, 24 k-points): from 23 s (bands at 57 k-points) to 29 s (bands at 81 k-points) on 16 vCPUs, summing to 80 s.", "Together these used 2.9 vCPU-hours."]}}